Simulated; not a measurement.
{"formula": "La6P5F", "space_group": "C2/m", "property": "optical response and colour of a metal", "method": {"name": "r²SCAN+rVV10", "program": "dft", "known_error": "In our tests on 21 metals, its reflectance near 633 nm missed the measured one by 4 percentage points in the median, but by 19 to 28 in copper, TiN and AuAl₂, and in an earlier test by 38 in VN."}, "notes": ["The spectrum is that of independent particles, without local fields or spin–orbit coupling. The free electrons' damping isn't calculated, but taken as 0.1 eV. The transitions between bands are smeared by 0.1 eV, and their lifetimes, which would smooth peaks and dips, are left out.", "A reflectance is a flat surface's at normal incidence, and the colour is that of its mirror reflection in daylight. They and ε are means over polarisations. The film is free-standing and has that mean ε, and the sunlight is AM1.5G. The sphere is far smaller than the wavelength, and a value for a range is a mean over photon energy.", "r²SCAN+rVV10 misplaces the f levels of La, so the transitions from or to them are unreliable.", "The lowest plasmon is taken as the first energy at which ε₁ rises through zero with an ε₂ under 2, or under 5 if that zero is sharp. The strongest peak of energy loss can lie far higher."], "structure": {"cell": {"a": 7.28, "b": 12.608, "c": 7.281, "beta": 109.53}, "sites": [["La", "4i", 0.2482, 0, 0.7528], ["La", "8j", 0.2491, 0.1675, 0.2496], ["P", "2a", 0, 0, 0], ["P", "4g", 0, 0.3319, 0], ["P", "4h", 0, 0.1665, 0.5], ["F", "2d", 0, 0.5, 0.5]], "relaxed_in": "r²SCAN+rVV10", "starting_structure": "a calculated one from the Alexandria database"}, "values": {"unscreened_plasma_energy_of_free_electrons_eV": 3.36, "polarisation_of_plasmon_and_onset": "none, as they are those of the mean ε", "lowest_plasmon_eV": 1.22, "interband_onset_eV": null, "width_of_clear_window_above_plasmon_eV": 0.32, "reflectance_percent": {"450 nm": 28, "550 nm": 29, "633 nm": 28, "650 nm": 27}, "permittivity_at_633_nm": {"ε1": 8.3, "ε2": 4.8}, "interband_ε2": {"0.5 eV": 10, "0.75 eV": 3.5, "1 eV": 1.6, "1.25 eV": 0.95, "1.5 eV": 0.85, "2 eV": 5.0, "3 eV": 5.9, "5 eV": 6.3}, "colour_CIELAB": {"L*": 60, "a*": -1, "b*": 1, "C*": 1}, "sunlight_absorbed_by_an_opaque_piece_percent": 65, "daylight_through_a_10_nm_film_percent": 53, "width_of_hyperbolic_range_eV": 0.0, "absorption_of_a_small_sphere_in_water_um2_per_um3": {"400 to 700 nm": 9.8, "700 to 1350 nm": 14}, "mean_interband_ε2_from_800_to_2500_nm": 2.7}, "ground_state": {"method": "r²SCAN+rVV10", "program": "dft", "energy_above_hull_meV_per_atom": 6, "magnetic_order": "none"}, "notes_on_the_results": {"notes": ["With the transitions between bands, the lowest plasmon lies at 1.22 eV, where the mean ε₁ rises through zero and ε₂, with the free electrons' part, is 1.6.", "Up to 8 eV, the mean ε₂ of the transitions between bands has local peaks of 10 at 4.4 eV and 7.7 at 6.7 eV. It is already over 1 at 0.3 eV, the lowest energy that is looked at, so no onset is given. But it falls under 1 higher up. Counting only energies below 5 eV, it stays there longest from 1.22 eV, and that stretch ends at 1.54 eV. It stays under 1 from the plasmon up to 1.54 eV, which is a clear window of 0.32 eV.", "Between 0.5 and 5 eV, a small sphere of it in water absorbs with its most prominent peak at 1.07 eV, where its cross-section for each volume is 49 μm² per μm³ and ε is −3.0 + 2.1i for the polarisation that absorbs most. By 5 eV that cross-section has risen further, to 66. The sphere's plasmon needs ε₁ near −3.5 and a small ε₂.", "From 4.64 eV to 4.77 eV, ε₁ is negative for one polarisation and positive for another, and that is the widest of several such stretches. But to count as hyperbolic it has to be larger in size than ε₂ in both, and no such range is 0.05 eV wide. Within that stretch it comes nearest at 4.71 eV, where ε is −0.40 + 9.1i at 46° from a and 0.42 + 8.9i at 27° from c."]}, "run_times": {"this_property": ["r²SCAN+rVV10 single point with independent-particle optics (12 atoms, 192 k-points, 210 bands, k·p interpolation between the k-points): 2.5 min on 16 vCPUs (Intel Xeon)."]}}